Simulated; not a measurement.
{"formula": "TiIrSb", "space_group": "F-43m", "property": "elastic stiffness", "method": {"name": "r²SCAN, from the stresses under strains of about 1% with the atoms relaxed, at 0 K", "program": "dft", "known_error": "In our tests of r²SCAN on semiconductors and insulators without moments, the bulk modulus was typically 6% from the measured one (167 crystals), and the shear modulus 4%, mostly too high (57)."}, "notes": ["The constants are the independent ones, in Voigt's notation.", "The first three moduli are a polycrystal's, as Hill's means of Reuss's and Voigt's bounds, and they give the sound speeds and the Debye temperature. The hydrostatic bulk modulus is a single crystal's, in the limit of zero pressure. The minimum conductivity is Cahill's estimate of what vibrations alone would carry in the same solid fully disordered, at high temperature, and isn't the crystal's.", "An elastically stable crystal can still have unstable vibrations.", "The values leave out spin–orbit coupling.", "The remaining notes are on the crystal's structure and ground state.", "With spin–orbit coupling a gap in r²SCAN is usually too narrow, so it needn't be nearer the real one than the gap without."], "caution": "The crystal's structure or ground state is in some doubt; see the notes after the results.", "values": {"bulk_modulus_GPa": 172, "shear_modulus_GPa": 71.1, "young_modulus_GPa": 188, "poisson_ratio": 0.32, "elastically_stable": true, "elastic_constants_GPa": {"C11": 257, "C12": 129, "C44": 76.2}, "density_g_per_cm3": 10.4, "hydrostatic_bulk_modulus_GPa": 172, "bulk_modulus_bounds_GPa": [172, 172], "shear_modulus_bounds_GPa": [70.9, 71.4], "universal_anisotropy_index": 0.04, "bulk_over_shear_modulus": 2.41, "young_moduli_along_x_y_z_GPa": [171, 171, 171], "linear_compressibilities_along_x_y_z_per_TPa": [1.94, 1.94, 1.94], "longitudinal_sound_speed_km_per_s": 5.06, "transverse_sound_speed_km_per_s": 2.62, "mean_sound_speed_km_per_s": 2.93, "debye_temperature_K": 325, "minimum_lattice_thermal_conductivity_W_per_m_K": 0.8}, "structure": {"cell": {"a": 6.137}, "sites": [["Ti", "4a", 0, 0, 0], ["Ir", "4c", 0.25, 0.25, 0.25], ["Sb", "4b", 0.5, 0.5, 0.5]], "relaxed_in": "r²SCAN", "starting_structure": "a calculated one from the Alexandria database"}, "ground_state": {"method": "r²SCAN", "program": "dft", "energy_above_hull_meV_per_atom": 0, "magnetic_order": "none"}, "notes_on_the_results": {"notes": ["The remaining notes are on the crystal's structure and ground state.", "Without spin–orbit coupling, a narrow gap in r²SCAN of a compound of Sb, Te, Hg or Tl can be too wide as well as too narrow."]}, "run_times": {"this_property": ["r²SCAN relaxation in a fixed cell for the elastic constants, 2 runs (3 atoms, 7×7×7 k-mesh): 10 s (3 steps) and 12 s (4 steps) on 4 vCPUs (AMD EPYC)."]}}